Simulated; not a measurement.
{"formula": "Rb2TmYTe4", "space_group": "P2/m", "property": "refractive index and optical absorption", "method": {"name": "r²SCAN+rVV10 by independent particles, moved to HSE06's gap, without excitons, local fields, phonons or spin–orbit coupling", "program": "our DFT code", "known_error": "We have no test with 4f electrons held in the core, and in our tests on 54 other crystals with direct gaps over 1.2 eV, it missed the refractive index measured below the gap by 3% on average."}, "notes": ["If p, d or f levels of Te form a band edge, spin–orbit coupling mixes them, which can brighten a weak or forbidden transition, though not one that parity forbids. The 4f electrons of Tm are held in the core, so every transition from or to them is missing, and the real crystal can absorb light below these onsets.", "Spin–orbit coupling, which is left out, may lower the onsets.", "The onsets share the error of HSE06's gap. In our tests on six semiconductors with 4f electrons in the core, HSE06's gap was narrower than the measured one, mostly an edge of absorption, by 0.35 eV on average and by up to 0.6.", "The remaining notes are on the crystal's structure and ground state.", "Tm is calculated as trivalent, with its 4f electrons held in the core, so their moment and levels are left out. Its PAW file is pslibrary's, regenerated with an added f projector that was set by agreement with VASP.", "Tm's empty 4f level may really lie below the conduction band, and narrow the gap.", "The ground state leaves out spin–orbit coupling, which may narrow its gap.", "The gap in r²SCAN+rVV10 is typically 20 to 30% too narrow, by our tests."], "caution": "Some of these results are doubtful; see the notes after them.", "structure": {"cell": {"a": 7.724, "b": 4.458, "c": 8.814, "beta": 106.98}, "sites": [["Rb", "1a", 0, 0, 0], ["Rb", "1e", 0.5, 0.5, 0], ["Tm", "1f", 0, 0.5, 0.5], ["Y", "1g", 0.5, 0, 0.5], ["Te", "2m", 0.23, 0, 0.6997], ["Te", "2n", 0.263, 0.5, 0.2987]], "relaxed_in": "r²SCAN+rVV10", "starting_structure": "a calculated one from the Alexandria database"}, "values": {"refractive_index_at_long_wavelengths": 2.46, "electronic_permittivity": 6.05, "refractive_index_at_589_nm": 2.73, "refractive_index_at_589_nm_by_polarisation": {"perpendicular to the ab plane": 2.56, "along b": 2.81, "along a": 2.82}, "birefringence_at_long_wavelengths": 0.141, "birefringence_at_589_nm": 0.252, "abbe_number": null, "onset_of_direct_absorption_at_1_per_μm_eV": 2.94, "onset_above_band_gap_eV": 0.96, "onset_of_direct_absorption_at_10_per_μm_eV": 3.0, "direct_absorption_at_589_nm_per_μm": 0.0087, "efficiency_of_an_ideal_solar_cell_0.5_μm_thick_by_direct_absorption_percent": 4.1}, "ground_state": {"method": "r²SCAN+rVV10", "program": "our DFT code", "energy_above_hull_meV_per_atom": 0, "magnetic_order_without_4f_moments": "none"}, "notes_on_the_results": {"notes": ["Every transition is moved up by 0.38 eV, which makes the least direct gap 2.00 eV, as in HSE06. That is also its band gap, to within 0.02 eV.", "The transition across r²SCAN+rVV10's least direct gap, at Γ, is forbidden or nearly so: its Kane energy 2|p|²/m is under 0.01 eV. The first transition at that point whose mean Kane energy is 1 eV or more lies 1.01 eV higher.", "Direct absorption that is under 1 per μm, but can still matter in a thick piece, begins at the least direct gap of 2.00 eV.", "The polarisations' onsets lie close together: their spread, from where one reaches 1 per μm to where all do, is 0.01 eV.", "Up to 9 eV, the mean ε₂, smoothed by 0.1 eV, has peaks of 11 at 3.3 eV, 8.7 at 5.4 eV and 8.4 at 6.4 eV.", "Light of 589 nm lies above the direct gap, so the index there is the real part of a complex one, which we haven't tested and which can change fast with the wavelength. The mean index rises by 0.3156 from 656 to 486 nm, for an Abbe number of 5.5, which doesn't count, since the crystal absorbs at or near those wavelengths.", "Sunlight (AM1.5G) offers 15.0 mA/cm² above the band gap of 1.98 eV, of which a film 500 nm thick on a mirror, with no reflection at its front, absorbs 2.7. With only the radiative loss of a perfect absorber with that gap, a film's efficiency would be 4.1%."]}, "run_times": {"this_property": ["Our DFT code, HSE06 single point with band energies (8 atoms, 45 k-points, bands at 4 k-points): 2.6 min on 16 vCPUs (Intel Xeon).", "Our DFT code, r²SCAN+rVV10 single point with independent-particle optics (8 atoms, 60 k-points, 30-point k-mesh for the optics, 112 bands, k·p interpolation between the k-points): 89 s on 4 vCPUs (Intel Xeon).", "Our DFT code, r²SCAN+rVV10 single point with independent-particle optics (8 atoms, 60 k-points, 1 k-point for the optics, 27 empty bands): 34 s on 4 vCPUs (Intel Xeon).", "Together these used 50 vCPU-minutes."]}}